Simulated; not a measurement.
{"formula": "Sr2PdAu7", "space_group": "P-4m2", "property": "optical response and colour of a metal", "method": {"name": "r²SCAN", "program": "dft", "known_error": "In our tests on 21 metals, its reflectance near 633 nm missed the measured one by 4 percentage points in the median, but by 19 to 28 in copper, TiN and AuAl₂, and in an earlier test by 38 in VN."}, "notes": ["The spectrum is that of independent particles, without local fields or spin–orbit coupling. The free electrons' damping isn't calculated, but taken as 0.1 eV. The transitions between bands are smeared by 0.1 eV, and their lifetimes, which would smooth peaks and dips, are left out.", "A reflectance is a flat surface's at normal incidence, and the colour is that of its mirror reflection in daylight. They and ε are means over polarisations. The film is free-standing and has that mean ε, and the sunlight is AM1.5G. The sphere is far smaller than the wavelength, and a value for a range is a mean over photon energy. The dip is the lowest clear local minimum from 390 to 750 nm, and its place is only rough.", "r²SCAN puts the filled d bands of Au too high, so any transitions from them begin too low, in a true metal by some tenths of an eV.", "The lowest plasmon is taken as the first energy at which ε₁ rises through zero with an ε₂ under 2, or under 5 if that zero is sharp."], "structure": {"cell": {"a": 4.148, "c": 12.796}, "sites": [["Sr", "2g", 0, 0.5, 0.2412], ["Pd", "1a", 0, 0, 0], ["Au", "1b", 0.5, 0.5, 0], ["Au", "1c", 0.5, 0.5, 0.5], ["Au", "1d", 0, 0, 0.5], ["Au", "2g", 0, 0.5, 0.6489], ["Au", "2g", 0, 0.5, 0.857]], "relaxed_in": "r²SCAN", "starting_structure": "a calculated one from the Alexandria database"}, "values": {"unscreened_plasma_energy_of_free_electrons_eV": 4.03, "polarisation_of_plasmon_and_onset": "none, as they are those of the mean ε", "lowest_plasmon_eV": null, "interband_onset_eV": null, "reflectance_percent": {"450 nm": 43, "550 nm": 52, "633 nm": 51, "650 nm": 49}, "permittivity_at_633_nm": {"ε1": -0.89, "ε2": 15}, "dip_in_reflectance": {"wavelength_nm": 410, "reflectance_percent": 40}, "interband_ε2": {"0.5 eV": 38, "0.75 eV": 37, "1 eV": 38, "1.25 eV": 20, "1.5 eV": 16, "2 eV": 14, "3 eV": 8.9, "5 eV": 5.9}, "plasmonic_quality_−ε1/ε2_at_633_nm": 0.06, "colour_CIELAB": {"L*": 76, "a*": -2, "b*": 8, "C*": 9}, "sunlight_absorbed_by_an_opaque_piece_percent": 43, "daylight_through_a_10_nm_film_percent": 35, "width_of_hyperbolic_range_eV": 0.0, "absorption_of_a_small_sphere_in_water_um2_per_um3": {"400 to 700 nm": 23, "700 to 1350 nm": 7.7}, "mean_interband_ε2_from_800_to_2500_nm": 30}, "ground_state": {"method": "r²SCAN", "program": "dft", "energy_above_hull_meV_per_atom": 65, "magnetic_order": "none"}, "notes_on_the_results": {"notes": ["The free electrons' plasma energy is 4.03 eV (4.0 across c and 4.1 along c). The mean ε₁ first rises through zero at 1.88 eV, but with an ε₂ of 13 that is too damped to count as a plasmon. The mean ε has no plasmon up to 24 eV.", "The mean ε₂ of the transitions between bands is already over 1 at 0.3 eV, the lowest energy that is looked at, so no onset is given.", "At 633 nm, by axis, ε is 1.9 + 15i across c and −6.5 + 14i along c. Depending on the polarisation, it reflects 47% across c and 59% along c, a contrast of 12 points.", "The absorption of a small sphere of it in water has no strong, clear peak between 0.5 and 5 eV, but rises to 76 μm² per μm³ by 5 eV. The sphere's plasmon needs ε₁ near −3.5 and a small ε₂.", "From 4.01 eV to 4.74 eV, ε₁ is negative for one polarisation and positive for another, and that is the widest of several such stretches. But to count as hyperbolic it has to be larger in size than ε₂ in both, and no such range is 0.05 eV wide. Within that stretch it comes nearest at 4.24 eV, where ε is −0.38 + 5.9i across c and 0.37 + 6.3i along c."]}, "run_times": {"this_property": ["r²SCAN single point with independent-particle optics (10 atoms, 288 k-points, 164 bands, k·p interpolation between the k-points): 2.4 min on 4 vCPUs (Intel Xeon)."]}}